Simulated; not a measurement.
{"formula": "Lu2Cu2O5", "space_group": "Pna2_1", "property": "magnetic ground state among collinear orders", "method": {"name": "r²SCAN", "program": "dft", "known_error": "On insulators without a U in our tests, it told rightly whether a magnet has a net moment or is an antiferromagnet in 124 of 135, missed measured ordered moments by 0.4 μB on average, and gave an order to 9 of 22 that really have none."}, "notes": ["The moments are spins alone, and a site's is that within a sphere whose radius is about 0.4 of its atom's shortest bond.", "A label such as Cu1 counts that element's sites, in the structure's order."], "caution": "Some of these results are doubtful; see the notes after them.", "values": {"magnetic_order": "antiferromagnetic", "kind_of_order_is_decided_in_this_method": true, "net_moment_μB_per_formula_unit": 0.0, "site_moments_μB": {"Cu1": [0.64, -0.64], "Cu2": [0.64, -0.64], "O1": [0.16, -0.16], "O2": [0.07, -0.07], "O3": [0.18, -0.18], "O4": [0.16, -0.16], "O5": [0.08, -0.08]}, "list_of_orders": [{"order": "the ground state's order (spins opposed in none of the Cu1–Cu2 pairs at 2.83 Å, none of the Cu1–Cu1 pairs at 3.40 Å, none at 5.38 Å and all of the Cu1–Cu2 pairs at 5.66 Å)", "energy_meV_per_magnetic_atom": -1.0}, {"order": "parallel spins", "energy_meV_per_magnetic_atom": 0}, {"order": "spins opposed in none of the Cu1–Cu2 pairs at 2.83 Å, all of the Cu1–Cu1 pairs at 3.40 Å, none at 5.38 Å and half of the Cu1–Cu2 pairs at 5.66 Å", "energy_meV_per_magnetic_atom": 1.9}, {"order": "spins opposed in all of the Cu1–Cu2 pairs at 2.83 Å, none of the Cu1–Cu1 pairs at 3.40 Å, all at 5.38 Å and all of the Cu1–Cu2 pairs at 5.66 Å", "energy_meV_per_magnetic_atom": 7.8}]}, "structure": {"cell": {"a": 10.689, "b": 3.404, "c": 12.34}, "sites": [["Lu", "4a", 0.0423, 0.2177, 0], ["Lu", "4a", 0.208, 0.2172, 0.3287], ["Cu", "4a", 0.0112, 0.3434, 0.7173], ["Cu", "4a", 0.2383, 0.1519, 0.612], ["O", "4a", 0.0712, 0.2805, 0.5665], ["O", "4a", 0.0761, 0.7243, 0.3572], ["O", "4a", 0.1247, 0.3258, 0.1645], ["O", "4a", 0.1782, 0.2142, 0.7632], ["O", "4a", 0.1742, 0.7195, 0.9722]], "relaxed_in": "r²SCAN", "starting_structure": "a measured one from the Crystallography Open Database"}, "ground_state": {"method": "r²SCAN", "program": "dft", "energy_above_hull_meV_per_atom": 33}, "notes_on_the_results": {"notes": ["By their coarse meshes of k-points, the list's energies can be several meV off.", "Spins are parallel out to 5.39 Å, and opposed in all of the Cu1–Cu2 pairs at 5.66 Å and in all at 5.81 Å. The spins form (001) layers 1.3 to 4.9 Å apart, two up and two down.", "This is the lowest state found from 48 collinear starts. The list's distances and energies, per Cu, are from rougher runs with fewer k-points, on the structure relaxed from parallel spins. With the full k-points, and relaxed only where that promised a gain, this state lies 1.0 meV per Cu below parallel spins. The list leaves out further states, from +3.8 up.", "Without a U, the gap in r²SCAN of a compound with moments on an open d shell can be several times too narrow."]}}